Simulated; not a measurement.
{"step": "NH2NH* → NHNH* + H*", "covered_by": "F*, 14 in the cell, or 13.6 a nm²", "face": "Ir(111)", "about": "Part of a network of reactions for the thermal atomic layer deposition of Ir on itself. The slab was cut from the crystal at rev-vdW-DF2's lattice (a = 3.859 Å), and is 11.1 Å thick, with its lowest 67% of atoms held. In rev-vdW-DF2's tests of this slab with Cl, CO and an adatom, a finer k-mesh than the energies' moved an energy of adsorption by up to 0.02 eV (1.0%), a wider cell (where the site was the same) by 0.05 eV (2.3%), and more held layers by 0.06 eV (2.9%), where the percentages are of those energies' mean size.", "method": "Plane-wave PAW DFT in our DFT code. rev-vdW-DF2 made the structures and vibrations, from starts that learned potentials proposed, and r²SCAN+rVV10, optB88-vdW and RPBE are single points on those structures. optB88-vdW is close kin to rev-vdW-DF2, so their agreement shows little. RPBE has no dispersion, so it binds large fragments too weakly, to the slab and to each other. A star marks what is adsorbed. Energies are electronic, with no zero-point energy unless they say so. PET-MAD ran with D3 dispersion. The slab is Ir96, with its lowest 64 atoms held, in a cell of 1.03 nm² by 27.5 Å, with a dipole correction. Its k-mesh is 2×2 shifted for structures and 3×3 shifted for energies, which are extrapolated from a Gaussian smearing of 0.2 eV. Each energy had a search for lower electronic states. rev-vdW-DF2's also tested for a magnet, and the other methods have spin only where it found one. In a bond or a structure the slab's atoms are marked (s) and the layer's (l), and z is from the slab's highest atom under the layer alone. Atoms count as bonded within 1.22 times the sum of their covalent radii plus 0.1 Å, and hollows of different stacking aren't told apart. Wavenumbers are with the slab held still, so by the reduced mass the stretch of a bond to one of its atoms is too low, by up to about half where that atom is much the lighter. The layer is held still too, so the stretch of a heavy atom's bond to one of its light atoms can be several times too low. The layer's copies are spectators, and whatever the equation names is added to them. Every structure has that same count, which stay whole on the slab but are arranged anew, and its energy is taken against the layer alone, as its own search arranged it, which needn't be the lowest way. What is added can squeeze the spectators into the rest of a small cell, which can cost more than on a wide face at this coverage. Only a metal atom that is added, bare or in a complex, may bond to spectators, and not if one of its ligands is their like. Any other bond to one counts as another species, and so as another step. Whether such a layer would form, or last at a process's temperature, isn't tested here. Each reactant and product is at its lowest found, in a cell of its own with the whole layer.", "the_layer_alone_in_rev-vdW-DF2": {"copies_by_their_bonds": {"F to 1 Ir": 14}}, "search": "The learned potential PET-MAD began 18 scans and 40 guesses with the bonds half made, tried tops in 64 further arrangements of the spectators, and refined the lowest. DFT tried 1 of its lowest paths, and a lower one may exist. Moves between sites, of the spectators too, are taken to be faster than the step.", "known_errors": ["Against 15 barriers of small molecules on Ru, Rh, Ir and NiAl, derived from measurements (three are those of functionals that match molecular beams, one of them RPBE), the mean absolute error was 0.41 eV (46% of the mean size) in rev-vdW-DF2, 0.50 (55%) in r²SCAN+rVV10, 0.35 (39%) in optB88-vdW and 0.16 (18%) in RPBE. On average rev-vdW-DF2 put the 7 from the gas 0.56 eV (77%) too low, the 5 splittings on the surface 0.29 eV (31%) too low and the 3 recombinations 0.28 eV (22%) too high. In rev-vdW-DF2, 29 differences between them of over 0.2 eV (0.87 on average) were 58% off, and 86% had the right sign. So rev-vdW-DF2 missed our pass mark (0.2 eV and 25%, with differences under 50% off and 85% right in sign). RPBE met it. Trends between faces are barely tested. No measured case had a halogen, a precursor or a large ligand, or was on Mo or a silicide.", "That check is of clean faces. Among spectators only two values were checked, water's binding among O on Ru and CO's barrier to burning among O on Rh (with 0.44 of a layer, against the measured 0.5), and the mean absolute error was 0.18 eV (20% of the mean size) in rev-vdW-DF2, 0.33 (37%) in r²SCAN+rVV10, 0.18 (21%) in optB88-vdW and 0.27 (30%) in RPBE. These are too few for a pass.", "A lower arrangement may exist. A fragment that is no step's reactant has seldom had such a start.", "Of 161 random states and tops on covered faces, a search twice as long from another seed found one lower by over 0.1 eV for 29 (18%), by 1.12 eV at most, and only a higher one for 25. It found one for 1 of the 2 that had none.", "In 14 random cases with no spin in the narrower cells, VASP's r²SCAN+rVV10 gave the saddles' heights over their two ends within 0.008 eV of this program's on average (1.0% of their mean size), and 0.04 eV at worst."], "outcome": "The top is a saddle that was converged on DFT's forces, with a negative curvature along its mode. DFT relaxations from its two sides gave the structures before and after it. Those could stop at 0.05 eV/Å, so either may be a shelf and no true minimum.", "top_above_the_reactants_eV": {"covered": {"rev-vdW-DF2": 1.26, "r²SCAN+rVV10": 1.37, "optB88-vdW": 1.29, "RPBE": 1.34, "range": "0.11 eV, 8% of their mean size (0.11 eV without RPBE)"}, "clean": {"rev-vdW-DF2": 1.05, "r²SCAN+rVV10": 1.14, "optB88-vdW": 1.08, "RPBE": 1.09}}, "top_above_the_products_eV": {"covered": {"rev-vdW-DF2": 0.95, "r²SCAN+rVV10": 1.07, "optB88-vdW": 0.92, "RPBE": 0.8, "range": "0.27 eV, 29% of their mean size (0.15 eV without RPBE)"}, "clean": {"rev-vdW-DF2": 0.8, "r²SCAN+rVV10": 0.86, "optB88-vdW": 0.84, "RPBE": 0.91}}, "reaction_energy_eV": {"covered": {"rev-vdW-DF2": 0.3, "r²SCAN+rVV10": 0.3, "optB88-vdW": 0.37, "RPBE": 0.54, "range": "0.24 eV, 64% of their mean size (0.07 eV without RPBE)", "signs": "agree"}, "clean": {"rev-vdW-DF2": 0.25, "r²SCAN+rVV10": 0.28, "optB88-vdW": 0.23, "RPBE": 0.18}}, "rise_of_the_top_from_the_clean_face_eV": {"rev-vdW-DF2": -1.1, "r²SCAN+rVV10": -1.16, "optB88-vdW": -1.2, "RPBE": -0.91, "range": "0.29 eV, 27% of their mean size (0.10 eV without RPBE)", "signs": "agree"}, "rates": {"about": "By transition-state theory, at kT/h over the highest in free energy of the top and the two sides, with no tunnelling, diffusion or count of equivalent paths. Where two fragments meet, a constant is per site, and is to be multiplied by both coverages. The adsorbate's atoms vibrate harmonically on a rigid slab, with imaginary modes and those under 50 cm⁻¹ raised to that, which understates the entropy of what is loosely bound. They leave out the layer's own vibrations and the entropy of its arrangements.", "°C": [200, 300, 400], "forward": {"rev-vdW-DF2_zero_point_change_to_the_top_eV": -0.19, "rev-vdW-DF2_prefactor_over_the_top_at_300_°C_per_s": "1.1e+13", "log10_rate_constant_per_s": {"rev-vdW-DF2": [1.7, 3.7, 5.2], "r²SCAN+rVV10": [0.4, 2.7, 4.3], "optB88-vdW": [1.2, 3.4, 4.9], "RPBE": [0.8, 3.0, 4.6], "range": [1.3, 1.0, 0.9], "range_without_RPBE": [1.3, 1.0, 0.9]}}, "backward": {"rev-vdW-DF2_zero_point_change_to_the_top_eV": -0.09, "rev-vdW-DF2_prefactor_over_the_top_at_300_°C_per_s": "1.3e+13", "log10_rate_constant_per_s": {"rev-vdW-DF2": [3.9, 5.5, 6.7], "r²SCAN+rVV10": [2.7, 4.5, 5.8], "optB88-vdW": [4.2, 5.8, 6.9], "RPBE": [5.5, 6.9, 7.9], "range": [2.8, 2.4, 2.1], "range_without_RPBE": [1.5, 1.3, 1.1]}}}, "in_rev-vdW-DF2": {"apart": {"NH2NH*": "N to 1 Ir", "H*": "H to 1 Ir", "NHNH*": "N to 1 Ir (×2)"}, "along_the_path": {"before": {"eV_against_the_top_on_the_structures_mesh": -0.95, "parting_N3–H4_Å": 1.03, "bonded": "N to 1 Ir"}, "top": {"eV_against_the_top_on_the_structures_mesh": 0.0, "parting_N3–H4_Å": 1.51, "bonded": "N to 1 Ir; H to 1 Ir"}, "after": {"eV_against_the_top_on_the_structures_mesh": -0.15, "parting_N3–H4_Å": 2.32, "bonded": "N to 1 Ir; H to 1 Ir"}}, "at_the_top": {"bonds_to_the_slab_Å": {"N1–Ir(s)": [1.99], "H4–Ir(s)": [1.75]}, "own_bonds_Å": {"N1–H2": 1.05, "N1–N3": 1.24, "N3–H5": 1.04}, "bader_charge_e": 0.56, "bader_charges_e": {"N1": -0.36, "H2": 0.51, "N3": -0.25, "H4": 0.21, "H5": 0.45}, "work_function_eV": {"the_layer_alone": 8.56, "with_it": 7.24}, "wavenumbers_cm-1": "887i 168 213 275 443 547 586 733 974 1121 1191 1362 1554 3006 3258", "to_the_nearest_spectators_Å": ["H2–F(l) 1.85", "N3–F(l) 2.54", "N3–F(l) 2.56"], "structure_Å": "N1 0.00 0.00 2.02; H2 -0.50 -0.80 2.49; N3 0.53 0.91 2.66; H4 1.09 1.87 1.64; H5 0.44 0.86 3.70; Ir(s) -0.01 -0.05 0.03; Ir(s) 1.33 2.28 -0.04; F(l) -1.34 -2.35 1.92; F(l) -1.42 2.35 1.90; F(l) 2.77 -0.07 1.91"}}, "run_times": ["a search for a fragment's layers with the learned potential PET-MAD (118 atoms): 2,085 s on 16 vCPUs (AMD EPYC).", "anneals by molecular dynamics, and relaxations with a learned potential, and not DFT (110 atoms): 94 s on one shared H100.", "relaxations with a learned potential, and not DFT (110 atoms): 1 s on one shared H100.", "rev-vdW-DF2 relaxation of a slab in our DFT code, 4 runs (110 atoms): 66 to 93 s each on 16 vCPUs (AMD EPYC).", "rev-vdW-DF2 single point on a slab in our DFT code, with a search for lower electronic states, 3 runs (110 to 115 atoms): 64 to 674 s each on 16 vCPUs (AMD EPYC).", "a search for a fragment's poses with the learned potential PET-MAD (101 atoms): 131 s on 16 vCPUs (AMD EPYC).", "a search for a step's saddles with the learned potential PET-MAD, 2 runs (101 to 115 atoms): 1,073 to 2,144 s each on 16 vCPUs (AMD EPYC).", "a search for a fragment's poses among spectators with the learned potential PET-MAD (115 atoms): 381 s on 16 vCPUs (AMD EPYC).", "rev-vdW-DF2 search for a saddle and its ends in our DFT code, with the learned potential PET-MAD choosing the steps (115 atoms): 947 s on 16 vCPUs (Intel Xeon).", "r²SCAN+rVV10 single point on a slab in our DFT code, with a search for lower electronic states, 2 runs (110 to 115 atoms): 309 to 545 s each on 16 vCPUs (AMD EPYC).", "optB88-vdW single point on a slab in our DFT code, with a search for lower electronic states, 2 runs (110 to 115 atoms): 61 to 117 s each on 16 vCPUs (AMD EPYC, Intel Xeon).", "RPBE single point on a slab in our DFT code, with a search for lower electronic states, 2 runs (110 to 115 atoms): 54 to 78 s each on 16 vCPUs (AMD EPYC).", "rev-vdW-DF2 force constants of an adsorbate by finite differences in our DFT code (115 atoms): 817 s on 16 vCPUs (AMD EPYC)."]}